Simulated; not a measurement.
{"formula": "Cu2Sb", "space_group": "P4/nmm", "property": "relaxed structure and ground state", "method": {"name": "PBEsol", "program": "dft", "in_general": "The crystal is relaxed with density functional theory in a plane-wave PAW code, using PBEsol, a GGA functional, with spin. DFT starts from a learned potential's guess (PET-MAD or PET-OMat) where that lies near the starting structure, and from the starting structure too where the guess goes far. A few collinear magnetic orders are tried wherever a moment survives, and the relaxation keeps the starting symmetry unless such an order lowers it. All this is at 0 K, for perfectly ordered crystals, without zero-point energy, spin–orbit coupling, a Hubbard U or long-range dispersion forces."}, "structure": {"origin_choice": 2, "cell": {"a": 3.956, "c": 6.045}, "sites": [["Cu", "2a", 0.75, 0.25, 0], ["Cu", "2c", 0.25, 0.25, 0.2639], ["Sb", "2c", 0.25, 0.25, 0.6971]], "relaxed_in": "PBEsol", "starting_structure": "a measured one from the Crystallography Open Database", "before_relaxation": {"space_group": "P4/nmm", "origin_choice": 2, "cell": {"a": 4.001, "c": 6.104}, "sites": [["Cu", "2a", 0.75, 0.25, 0], ["Cu", "2c", 0.25, 0.25, 0.27], ["Sb", "2c", 0.25, 0.25, 0.7]]}}, "values": {"volume_Å3_per_atom": 15.76, "density_g_per_cm3": 8.74, "formation_energy_eV_per_atom": 0.007, "band_gap_eV": 0.0, "magnetic_order": "none"}, "measured": ["Measured at an unlisted temperature: a = 4.001 Å and c = 6.104 Å (Zeitschrift für Kristallographie 171, 23, 1985; COD 9008317). The relaxed volume is 3.2% smaller. In the measured cell, the relaxed fractional coordinates put every atom within 0.04 Å of its measured place."], "notes_on_the_results": {"notes": ["Relaxed Cu₂Sb: space group P4/nmm, 6 atoms in the primitive cell, 15.76 Å³ per atom, 8.74 g/cm³", "Neighbours: Cu1 has 8 Cu (4 at 2.54 and 4 at 2.80 Å) and 4 Sb at 2.70 Å [cuboctahedron]. Cu2 has 4 Cu at 2.54 Å and 5 Sb (1 at 2.62 and 4 at 2.81 Å). Sb has 9 Cu (1 at 2.62, 4 at 2.70 and 4 at 2.81 Å). The shortest Sb–Sb distance is 3.67 Å.", "Formation energy: 0.007 eV per atom, from fcc Cu (space group Fm-3m) and rhombohedral Sb (space group R-3m).", "Magnetism: no moments. No lower state came from starting with parallel spins.", "Band gap (PBEsol): none, so it is a metal. The density of states at the Fermi level, averaged over about 0.1 eV, is 0.29 per eV per atom."]}, "run_times": {"this_calculation": ["PBEsol single point, 5 runs (6 atoms): from 4 s (96 k-points, spin-polarised) to 7 s (968 k-points) on 4 vCPUs (AMD EPYC), summing to 26 s.", "PBEsol relaxation (6 atoms, 384 k-points, 5 steps): 7 s on 4 vCPUs (AMD EPYC).", "PBEsol single point with band energies (6 atoms, 490 k-points, bands at 233 k-points): 7 s on 4 vCPUs (AMD EPYC).", "Together these used 2.7 vCPU-minutes."]}}